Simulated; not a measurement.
{"formula": "FeSc2SnO6", "space_group": "P1", "property": "surface energy and band edges", "of": {"face": "(0 0 1)", "terminations": ["Sc, with 3 O at 0.86 Å and Fe at 1.73 Å beneath it as cut", "Sn, with 3 O at 0.91 Å beneath it as cut"]}, "method": {"name": "r²SCAN+U (U = 2.5 eV on Fe) on a slab", "program": "dft"}, "notes": ["The cut breaks 12.2 Sc–O (2.18 to 2.23 Å) and 12.2 Sn–O (2.12 to 2.15 Å) bonds per nm², for the two new faces together.", "The slab's two sides differ, so its energy and stress are their means, and any pair of numbers is in the order of the terminations.", "In the slab's middle, the orbitals that have a U started from the crystal's own filling. Near its faces they went on from a thinner slab's, which had started from that too. The free atoms were slightly shaken. The outer ions' other fillings weren't searched, and one may lie lower.", "The slab is bare and stoichiometric. A learned potential (PET-OMat) chose its cut and starting positions, from which r²SCAN+U relaxed it, with its middle held.", "The values leave out spin–orbit coupling.", "The remaining notes are on the crystal's structure and ground state.", "In our tests on oxides, the gap in r²SCAN with a U missed measured ones by 0.5 eV on average, and was about as often too wide as too narrow.", "r²SCAN+U can choose the wrong magnetic order, or give one to a crystal that really has none."], "caution": "Some of these results are doubtful; see the notes after them.", "structure": {"cell": {"a": 5.304, "b": 5.328, "c": 5.647, "alpha": 117.23, "beta": 90.97, "gamma": 119.58}, "sites": [["Fe", "1a", 0, 0, 0], ["Sc", "1a", 0.2157, 0.4295, 0.6376], ["Sc", "1a", 0.7182, 0.4359, 0.1409], ["Sn", "1a", 0.5092, 0.0151, 0.5178], ["O", "1a", 0.1214, 0.5377, 0.3304], ["O", "1a", 0.322, 0.2213, 0.817], ["O", "1a", 0.4091, 0.2099, 0.3197], ["O", "1a", 0.6083, 0.9163, 0.8233], ["O", "1a", 0.8006, 0.9155, 0.331], ["O", "1a", 0.9067, 0.5001, 0.8161]], "relaxed_in": "r²SCAN+U (U = 2.5 eV on Fe)", "starting_structure": "a calculated one from the Alexandria database", "slab": {"atoms": 60, "thickness_A": 28.6, "surface_cell": {"a": 5.3, "b": 5.33, "gamma": 119.6}}}, "values": {"mean_surface_energy_J_per_m2": null, "ionisation_energy_eV": null, "electron_affinity_eV": null}, "ground_state": {"method": "r²SCAN+U", "program": "dft", "energy_above_hull_meV_per_atom": 44, "magnetic_order": "antiferromagnetic"}, "notes_on_the_results": {"notes": ["Those differ slightly, which adds to the error of any difference between the runs, and can by itself fail a check.", "The slab, or the cell that it's set against, may not have kept the crystal's state of spins and orbitals, since the slab has under a quarter of that cell's gap. So its figures are unreliable, and none is given as a value.", "The remaining notes are on the crystal's structure and ground state.", "The lowest calculated mixture of competing phases rests on the fitted energy of Fe, with which that metal's compounds are usually off by 0.1 eV for each of its atoms, and seldom by over 0.3. Alloys and other metal-rich compounds of Fe are left out in r²SCAN+U, and one of them might lower the mixture."], "on_the_method": {"known_error": "None applies, since it gives no value."}}, "run_times": {"this_property": ["The learned potential PET-OMat, first guess at the structure, which DFT may not use (20 atoms): 9 s on 4 vCPUs (AMD EPYC).", "The learned potential PET-OMat, screening and relaxations of candidate slabs, 6 runs: from 67 s (at most 96 atoms, 1 face) to 5.3 min (at most 96 atoms, 12 faces) on 16 vCPUs (AMD EPYC), summing to 13 min.", "r²SCAN+U single point, 18 runs (spin-polarised): from 10 s (20 atoms, 48 k-points) to 23 min (60 atoms, 121 k-points, cell with vacuum) on 16 vCPUs, summing to 2.2 h.", "r²SCAN+U single point, 4 runs (100 atoms, 66 k-points, spin-polarised, cell with vacuum): 15 to 32 min each on 32 vCPUs, summing to 89 min.", "r²SCAN+U single point, with its SCF unconverged (60 atoms, 16 k-points, spin-polarised, cell with vacuum): 7.4 min on 16 vCPUs (AMD EPYC).", "r²SCAN+U single point, 2 runs (60 atoms, spin-polarised, cell with vacuum): 50 min (16 k-points) and 94 min (121 k-points) on 32 vCPUs (Intel Xeon).", "r²SCAN+U relaxation in a fixed cell, with its SCF unconverged (40 atoms, 16 k-points, spin-polarised, cell with vacuum): 2.7 min on 16 vCPUs (AMD EPYC).", "r²SCAN+U relaxation in a fixed cell (40 atoms, 16 k-points, spin-polarised, cell with vacuum, 12 steps): 82 min on 32 vCPUs (Intel Xeon).", "r²SCAN+U relaxation in a fixed cell, 4 runs (spin-polarised): from 77 s (20 atoms, 48 k-points, 6 steps) to 25 min (60 atoms, 49 k-points, cell with vacuum, 8 steps) on 16 vCPUs (Intel Xeon), summing to 48 min.", "r²SCAN+U single point with band energies (20 atoms, 32 k-points, bands at 1 k-point, spin-polarised): 8 s on 16 vCPUs (AMD EPYC).", "HSE06 single point, 2 runs (20 atoms, 32 k-points, spin-polarised): 56 to 86 s each on 16 vCPUs.", "PBEsol+U single point, 2 runs (20 atoms, 12 k-points, spin-polarised): 14 to 21 s each on 4 vCPUs (AMD EPYC).", "PBEsol+U search for the lowest filling of the orbitals (20 atoms, 12 k-points, spin-polarised, light settings): 35 s on 4 vCPUs (AMD EPYC).", "Together these used 223 vCPU-hours.", "These runs were for 8 cuts of its faces together."]}}